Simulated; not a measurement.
{"formula": "Ca6TeSe5", "space_group": "C2/m", "property": "lattice thermal conductivity", "of": {"temperature_K": 600}, "method": {"name": "the phonons' Boltzmann equation with three-phonon, four-phonon and isotope scattering, and wave-like tunnelling between branches, on forces from r²SCAN+rVV10", "program": "The DFT code, phono3py 4.13 and FourPhonon 1.3, with our own scripts for the force constants", "known_error": "In our test of r²SCAN near 300 K on 44 crystals that are bonded in three dimensions, it lay typically 13% above single crystals' measured values and 50% above polycrystals', and one in ten was off by a factor of 2."}, "notes": ["Te and Se are ordered here on sites with like surroundings, over which a real sample may mix them at random. The conductivity is the ordered model's. Scattering by disorder is left out, so the disordered alloy's may be several times lower, above all where it mixes unlike masses.", "The conductivity is a mean over directions, for the perfect lattice as it is at 0 K, whether or not that survives to this temperature.", "The force constants were fitted to the forces in 118 randomly displaced supercells, with Born charges found by perturbation theory with r²SCAN.", "The strongest bonds set the cubic forces' share, which says little of a loosely held atom.", "The carriers' medians are weighted by the heat that each mode carries, and that of the free path needn't be the product of the other two. These medians follow whichever modes still carry the heat, so more scattering can raise them.", "Branches are counted from the lowest at each wavevector.", "The phonons' mesh has 810 wavevectors, and a listed mode's share of the heat is that of all its equivalent wavevectors together. The modes nearest Γ also stand for the longer waves that the mesh misses, so their shares, and those of the lowest frequencies, depend on the mesh.", "Tunnelling between branches is in the conductivity, and is left out of the shares of the heat and of the medians.", "This cell is nearly made up of copies of a smaller one, whose branches it folds together, so tunnelling's share isn't settled. In our test, on structures that a learned potential relaxed and with its forces, practically pure MgO, Si and AlN in cells of 16 to 64 atoms got 11 to 25% less conductivity than in their own cells, and up to 22% of it counted as tunnelling, against under 1%.", "An element's sites are numbered in the order in which the structure lists them.", "Wavevectors q are in the reciprocal axes of the conventional cell. After ≡ comes the shortest equivalent one.", "The values leave out spin–orbit coupling.", "The remaining notes are on the crystal's structure and ground state.", "The gap in r²SCAN+rVV10 is typically 20 to 30% too narrow, by our tests.", "With spin–orbit coupling a gap in r²SCAN+rVV10 is usually too narrow, so it needn't be nearer the real one than the gap without."], "structure": {"cell": {"a": 7.333, "b": 12.696, "c": 7.328, "beta": 109.5}, "sites": [["Ca", "4i", 0.2591, 0, 0.7443], ["Ca", "8j", 0.2427, 0.3277, 0.7452], ["Te", "2a", 0, 0, 0], ["Se", "2d", 0, 0.5, 0.5], ["Se", "4g", 0, 0.3334, 0], ["Se", "4h", 0, 0.1649, 0.5]], "relaxed_in": "r²SCAN+rVV10", "starting_structure": "a calculated one from the Alexandria database"}, "values": {"conductivity_W_per_m_K": 3.8, "conductivity_by_axis_W_per_m_K": {"a": 3.9, "b": 3.7, "c": 4.0}, "principal_conductivities_W_per_m_K": [3.7, 3.7, 4.0], "isotopically_pure_conductivity_W_per_m_K": 3.9, "conductivity_in_100_nm_grains_W_per_m_K": 2.6, "conductivity_by_axis_within_one_100_nm_grain_W_per_m_K": {"a": 2.7, "b": 2.5, "c": 2.8}, "frequency_below_which_heat_is_carried_in_100_nm_grains_cm-1": {"50%": 72, "90%": 129}, "percent_of_heat_by_the_lowest_three_branches_in_100_nm_grains": 58, "lattice_thermal_diffusivity_mm2_per_s": 2.5, "isochoric_heat_capacity_MJ_per_m3_K": 1.53, "heat_carriers": {"median_free_path_nm": 24, "median_speed_km_per_s": 2.5, "median_lifetime_ps": 8.9, "percent_of_heat_capacity_that_carries_half_the_heat": 1.4}, "frequency_below_which_heat_is_carried_cm-1": {"50%": 54, "90%": 119}, "percent_of_heat_by_frequency_cm-1": {"0 to 20": 15, "20 to 40": 22, "40 to 60": 19, "60 to 80": 14, "80 to 100": 11, "100 to 120": 9, "120 to 140": 6, "over 140": 4}, "percent_of_heat_by_branch": {"1": 37, "2": 16, "3": 18, "4": 2, "5": 2, "6": 3, "7 to 36": 22}, "modes_that_carry_the_most_heat": [{"branch": 1, "at": "q = (0, 1/5, 0)", "equivalent_wavevectors": 2, "frequency_cm-1": 14, "speed_km_per_s": 2.6, "lifetime_ps": 350, "percent_of_heat": 4.1}, {"branch": 1, "at": "q = (1/9, 0, −1/9)", "equivalent_wavevectors": 2, "frequency_cm-1": 16, "speed_km_per_s": 2.5, "lifetime_ps": 260, "percent_of_heat": 2.9}, {"branch": 2, "at": "q = (1/9, 0, −1/9)", "equivalent_wavevectors": 2, "frequency_cm-1": 16, "speed_km_per_s": 2.5, "lifetime_ps": 260, "percent_of_heat": 2.9}, {"branch": 3, "at": "q = (0, 0, 1/9)", "equivalent_wavevectors": 2, "frequency_cm-1": 25, "speed_km_per_s": 4.7, "lifetime_ps": 70, "percent_of_heat": 2.5}, {"branch": 3, "at": "q = (1/9, 0, 0)", "equivalent_wavevectors": 2, "frequency_cm-1": 25, "speed_km_per_s": 4.7, "lifetime_ps": 63, "percent_of_heat": 2.3}, {"branch": 1, "at": "q = (1/9, 1/5, 0)", "equivalent_wavevectors": 4, "frequency_cm-1": 20, "speed_km_per_s": 2.6, "lifetime_ps": 110, "percent_of_heat": 2.2}, {"branch": 1, "at": "q = (0, 1/5, 1/9)", "equivalent_wavevectors": 4, "frequency_cm-1": 20, "speed_km_per_s": 2.6, "lifetime_ps": 110, "percent_of_heat": 2.2}, {"branch": 1, "at": "q = (1/9, 1/5, 1/9)", "equivalent_wavevectors": 4, "frequency_cm-1": 26, "speed_km_per_s": 2.4, "lifetime_ps": 120, "percent_of_heat": 1.7}], "heat_capacity_weighted_anharmonic_linewidth_percent_of_frequency": 2.6, "that_linewidth_without_four_phonon_scattering_percent": 1.3, "cubic_forces_at_classical_thermal_displacements_percent_of_harmonic": 26, "four_phonon_percent_of_heat_carrying_phonons_scattering": 14, "tunnelling_percent_of_conductivity": null}, "ground_state": {"method": "r²SCAN+rVV10", "program": "dft", "energy_above_hull_meV_per_atom": 16, "magnetic_order": "none"}, "notes_on_the_results": {"notes": ["The direction of the lowest principal value lies 22° from the normal to b and c.", "The conductivity would be 20% higher without four-phonon scattering, and unchanged in the relaxation-time approximation.", "Our own correction for the longest sound waves, which phono3py's mesh samples poorly, gives 10% of the conductivity.", "The grains' walls are taken to scatter every phonon. The conductivity in grains includes 0.36 W/(m K) of tunnelling, which was calculated again with the walls' scattering added to the modes' widths. The values by axis within one grain include tunnelling.", "Tunnelling isn't calculated again for the mean values without four-phonon scattering and with one isotope of each element, but is held at 0.36 W/(m K).", "By the fitted force constants, the lowest optical mode at Γ is 95 cm⁻¹, with 59% of its kinetic energy on Te, 21% on Ca (14% on Ca2) and 20% on Se (17% on Se2); and the lowest mode of the waves that double the cell, at the zone-boundary point q = (1, 0, 0) ≡ (0, 1, 0), is 62 cm⁻¹, with 43% of its kinetic energy on Te, 33% on Se (17% on Se1) and 24% on Ca (19% on Ca1). A mode can be low because its atoms are heavy, so these shares needn't show which atom is held most loosely.", "A separate calculation of its harmonic spectrum, by frozen waves, found no imaginary mode at its own wavevectors."]}, "run_times": {"this_property": ["Drawing of randomly displaced supercells: 1 s on 4 vCPUs (AMD EPYC).", "r²SCAN+rVV10 single point, 122 runs: from 9 s (36 atoms, 6 k-points) to 42 s (60 atoms, 16 k-points) on 16 vCPUs (AMD EPYC), summing to 36 min.", "r²SCAN DFPT permittivity and Born charges with their ground state (12 atoms, 60 k-points, further k-points of its own for the field's response): 29 s on 16 vCPUs (AMD EPYC).", "phono3py and FourPhonon, phonon Boltzmann transport with three-phonon scattering and randomly sampled four-phonon processes, after a fit of force constants to given forces (12 atoms, 810 three-phonon q-points): 7.8 min on 16 vCPUs (AMD EPYC).", "Together these used 12 vCPU-hours."]}}